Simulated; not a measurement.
{"material": "amorphous Hf₀.₉Y₀.₁O₁.₆₇N₀.₁₉ on 4H-SiC", "family": "amorphous insulators on GaN and silicon carbide", "design": {"channel": "4H-SiC", "host": "Hf", "guest": "Y", "share": 0.1, "nitrogen": 0.1}, "what": "one periodic stack of amorphous Hf₀.₉Y₀.₁O₁.₆₇N₀.₁₉ and 4H-SiC(0001), with two interfaces", "formula": "Hf29Y3C120H24N7O64Si120", "method": "Quenched from the melt with the learned potential PET-MAD, and partly relaxed in r²SCAN with the channel's inner planes held. The barriers use this stack's line-up, HSE06 edges for the channel, and dielectric-dependent PBE0 edges for the vibrating glass. The channel is two mirrored halves, whose backs are capped with hydrogen and face each other across a gap.", "check_against_measurements": {"summary": "Barriers for holes were compared with 18 photoemission values from three groups, mostly of simple oxides on GaN. A change of insulator within one group's values was 0.63 eV off, against 1.03 eV for predicting no change, but among the metal oxides alone it was hardly better than predicting no change. Barriers for electrons failed the same check (1.6 eV off, no better than no change), and oxynitrides, the interface's own dipole and the other properties are unchecked.", "properties": {"barrier for holes": {"bar": "missed, with an error in a change of 0.63 eV, where 0.5 was allowed and predicting no change gives 1.03", "least_change_taken_as_resolved": "0.65 eV"}}, "failed": {"barrier for electrons": "an error in a change of 1.63 eV, against a bar of 0.50 and 1.60 for predicting no change"}}, "known_limit": "Against 12 measured cases on GaN and SiC, ten of this method's conduction edges were within about 0.8 eV, as often high as low. MgO's was about 3 eV too low, and that of an oxide of Al and Ti 1.5 eV too high. So a change in the barrier for electrons between insulators was no better than predicting none.", "caveats": ["By our own rule, a cell is partly crystallised if its cations' strongest Bragg peak is over half a perfect crystal's. Glassy ones have 0.15 to 0.4 of it, and some lie between.", "The hybrid's gaps of these glasses can miss those of real films by about 2 eV either way. Silica's is 9.9 eV against a measured 8.9 (Afanas'ev and Stesmans, 2000), and MgO's barriers on GaN are 2.3 eV for holes and 0.1 for electrons, against a measured 1.2 and 2.8 (Supardan and colleagues, 2019)."], "against_photoemission": "This very pair wasn't compared. In the check's HfO₂ on 4H-SiC, the insulator's conduction edge over the channel's valence edge is 0.23 eV above one group's measured value, and the barrier for holes is 0.57 eV above one group's measured value. Nitrogen moves the valence edge, and this design may miss by another amount.", "quench_ps": 13.8, "partly_crystallised": false, "strongest_bragg_peak_of_the_cations": 0.374, "barriers_ev": {"electrons": 0.658, "holes": 1.451}, "r2scan_gap_at_one_k_point_ev": 2.925, "largest_force_left_ev_angstrom": 0.089, "structure_from_learned_potential": {"lattice_angstrom": [[9.228, 5.328, 0.0], [-9.228, 5.328, 0.0], [0.0, 0.0, 43.743]], "sites_fractional": [["Si", 0.005, 0.5008, 0.6279], ["Si", 0.1649, 0.8331, 0.6273], ["Si", 0.9998, 0.0019, 0.6263], ["Si", 0.1742, 0.3424, 0.6251], ["Si", 0.3359, 0.6712, 0.6251], ["Si", 0.3297, 0.1688, 0.6283], ["Si", 0.5063, 0.5028, 0.6271], ["Si", 0.6653, 0.8349, 0.6272], ["Si", 0.5017, 0.9996, 0.6282], ["Si", 0.6711, 0.3308, 0.6287], ["Si", 0.8346, 0.6657, 0.6239], ["Si", 0.8381, 0.1674, 0.6255], ["C", 0.1669, 0.668, 0.612], ["C", 0.3338, 0.0023, 0.6145], ["C", 0.1675, 0.1702, 0.6121], ["C", 0.3411, 0.5054, 0.6119], ["C", 0.5013, 0.8365, 0.6117], ["C", 0.5025, 0.3325, 0.6142], ["C", 0.6683, 0.6684, 0.6119], ["C", 0.8333, 0.9993, 0.612], ["C", 0.6682, 0.166, 0.613], ["C", 0.8355, 0.4972, 0.6127], ["C", 0.0009, 0.8354, 0.6119], ["C", 0.0045, 0.3365, 0.6119], ["Si", 0.1662, 0.6668, 0.569], ["Si", 0.3335, 0.0005, 0.5699], ["Si", 0.1668, 0.1673, 0.5689], ["Si", 0.335, 0.501, 0.5687], ["Si", 0.5003, 0.8343, 0.5689], ["Si", 0.5005, 0.3329, 0.5698], ["Si", 0.6664, 0.667, 0.5688], ["Si", 0.833, 0.9996, 0.569], ["Si", 0.6665, 0.1664, 0.5694], ["Si", 0.8335, 0.4987, 0.5692], ["Si", 0.0003, 0.8339, 0.5688], ["Si", 0.0007, 0.3341, 0.5688], ["C", 0.1667, 0.5, 0.5547], ["C", 0.3333, 0.8333, 0.5547], ["C", 0.1667, 1.0, 0.5547], ["C", 0.3333, 0.3333, 0.5547], ["C", 0.5, 0.6667, 0.5547], ["C", 0.5, 0.1667, 0.5547], ["C", 0.6667, 0.5, 0.5547], ["C", 0.8333, 0.8333, 0.5547], ["C", 0.6667, 1.0, 0.5547], ["C", 0.8333, 0.3333, 0.5547], ["C", 0.0, 0.6667, 0.5547], ["C", 0.0, 0.1667, 0.5547], ["Si", 0.1667, 0.5, 0.5114], ["Si", 0.3333, 0.8333, 0.5114], ["Si", 0.1667, 1.0, 0.5114], ["Si", 0.3333, 0.3333, 0.5114], ["Si", 0.5, 0.6667, 0.5114], ["Si", 0.5, 0.1667, 0.5114], ["Si", 0.6667, 0.5, 0.5114], ["Si", 0.8333, 0.8333, 0.5114], ["Si", 0.6667, 1.0, 0.5114], ["Si", 0.8333, 0.3333, 0.5114], ["Si", 0.0, 0.6667, 0.5114], ["Si", 0.0, 0.1667, 0.5114], ["C", 0.1667, 0.6667, 0.4969], ["C", 0.3333, 0.0, 0.4969], ["C", 0.1667, 0.1667, 0.4969], ["C", 0.3333, 0.5, 0.4969], ["C", 0.5, 0.8333, 0.4969], ["C", 0.5, 0.3333, 0.4969], ["C", 0.6667, 0.6667, 0.4969], ["C", 0.8333, 0.0, 0.4969], ["C", 0.6667, 0.1667, 0.4969], ["C", 0.8333, 0.5, 0.4969], ["C", 0.0, 0.8333, 0.4969], ["C", 0.0, 0.3333, 0.4969], ["Si", 0.1667, 0.6667, 0.4538], ["Si", 0.3333, 0.0, 0.4538], ["Si", 0.1667, 0.1667, 0.4538], ["Si", 0.3333, 0.5, 0.4538], ["Si", 0.5, 0.8333, 0.4538], ["Si", 0.5, 0.3333, 0.4538], ["Si", 0.6667, 0.6667, 0.4538], ["Si", 0.8333, 0.0, 0.4538], ["Si", 0.6667, 0.1667, 0.4538], ["Si", 0.8333, 0.5, 0.4538], ["Si", 0.0, 0.8333, 0.4538], ["Si", 0.0, 0.3333, 0.4538], ["C", 1.0, 0.5, 0.4395], ["C", 0.1667, 0.8333, 0.4395], ["C", 0.0, 0.0, 0.4395], ["C", 0.1667, 0.3333, 0.4395], ["C", 0.3333, 0.6667, 0.4395], ["C", 0.3333, 0.1667, 0.4395], ["C", 0.5, 0.5, 0.4395], ["C", 0.6667, 0.8333, 0.4395], ["C", 0.5, 1.0, 0.4395], ["C", 0.6667, 0.3333, 0.4395], ["C", 0.8333, 0.6667, 0.4395], ["C", 0.8333, 0.1667, 0.4395], ["Si", 1.0, 0.5, 0.3962], ["Si", 0.1667, 0.8333, 0.3962], ["Si", 0.0, 0.0, 0.3962], ["Si", 0.1667, 0.3333, 0.3962], ["Si", 0.3333, 0.6667, 0.3962], ["Si", 0.3333, 0.1667, 0.3962], ["Si", 0.5, 0.5, 0.3962], ["Si", 0.6667, 0.8333, 0.3962], ["Si", 0.5, 1.0, 0.3962], ["Si", 0.6667, 0.3333, 0.3962], ["Si", 0.8333, 0.6667, 0.3962], ["Si", 0.8333, 0.1667, 0.3962], ["C", 0.1667, 0.6667, 0.3818], ["C", 0.3333, 0.0, 0.3818], ["C", 0.1667, 0.1667, 0.3818], ["C", 0.3333, 0.5, 0.3818], ["C", 0.5, 0.8333, 0.3818], ["C", 0.5, 0.3333, 0.3818], ["C", 0.6667, 0.6667, 0.3818], ["C", 0.8333, 0.0, 0.3818], ["C", 0.6667, 0.1667, 0.3818], ["C", 0.8333, 0.5, 0.3818], ["C", 0.0, 0.8333, 0.3818], ["C", 0.0, 0.3333, 0.3818], ["H", 0.1667, 0.6667, 0.3574], ["H", 0.3333, 0.0, 0.3574], ["H", 0.1667, 0.1667, 0.3574], ["H", 0.3333, 0.5, 0.3574], ["H", 0.5, 0.8333, 0.3574], ["H", 0.5, 0.3333, 0.3574], ["H", 0.6667, 0.6667, 0.3574], ["H", 0.8333, 0.0, 0.3574], ["H", 0.6667, 0.1667, 0.3574], ["H", 0.8333, 0.5, 0.3574], ["H", 0.0, 0.8333, 0.3574], ["H", 0.0, 0.3333, 0.3574], ["Si", 0.998, 0.5013, 0.0004], ["Si", 0.1695, 0.8339, 0.9999], ["Si", 0.9992, 0.0019, 0.9994], ["Si", 0.1623, 0.3345, 0.999], ["Si", 0.3397, 0.6731, 0.0001], ["Si", 0.3314, 0.1698, 0.9979], ["Si", 0.4959, 0.498, 0.9985], ["Si", 0.6666, 0.8342, 0.0015], ["Si", 0.5029, 0.0042, 0.9997], ["Si", 0.6699, 0.3361, 0.9983], ["Si", 0.8366, 0.6696, 0.001], ["Si", 0.832, 0.1668, 0.0019], ["C", 0.1686, 0.6672, 0.014], ["C", 0.3345, 0.0034, 0.013], ["C", 0.1651, 0.1689, 0.0136], ["C", 0.3315, 0.501, 0.0135], ["C", 0.5026, 0.8377, 0.0152], ["C", 0.5005, 0.3337, 0.0129], ["C", 0.6659, 0.6657, 0.0139], ["C", 0.8335, 0.9995, 0.0149], ["C", 0.6666, 0.1698, 0.0144], ["C", 0.8332, 0.5023, 0.0145], ["C", 0.0027, 0.8365, 0.0142], ["C", 0.9992, 0.3354, 0.0146], ["Si", 0.1671, 0.6667, 0.0574], ["Si", 0.3336, 0.0011, 0.0569], ["Si", 0.1665, 0.1672, 0.0571], ["Si", 0.3328, 0.4998, 0.0571], ["Si", 0.5004, 0.8342, 0.0579], ["Si", 0.5001, 0.3332, 0.0566], ["Si", 0.6662, 0.6659, 0.0574], ["Si", 0.8335, 0.9997, 0.0579], ["Si", 0.6662, 0.1674, 0.0575], ["Si", 0.833, 0.5002, 0.0576], ["Si", 0.0007, 0.8341, 0.0575], ["Si", 0.0004, 0.334, 0.0577], ["C", 0.1667, 0.5, 0.0718], ["C", 0.3333, 0.8333, 0.0718], ["C", 0.1667, 1.0, 0.0718], ["C", 0.3333, 0.3333, 0.0718], ["C", 0.5, 0.6667, 0.0718], ["C", 0.5, 0.1667, 0.0718], ["C", 0.6667, 0.5, 0.0718], ["C", 0.8333, 0.8333, 0.0718], ["C", 0.6667, 1.0, 0.0718], ["C", 0.8333, 0.3333, 0.0718], ["C", 0.0, 0.6667, 0.0718], ["C", 0.0, 0.1667, 0.0718], ["Si", 0.1667, 0.5, 0.1151], ["Si", 0.3333, 0.8333, 0.1151], ["Si", 0.1667, 1.0, 0.1151], ["Si", 0.3333, 0.3333, 0.1151], ["Si", 0.5, 0.6667, 0.1151], ["Si", 0.5, 0.1667, 0.1151], ["Si", 0.6667, 0.5, 0.1151], ["Si", 0.8333, 0.8333, 0.1151], ["Si", 0.6667, 1.0, 0.1151], ["Si", 0.8333, 0.3333, 0.1151], ["Si", 0.0, 0.6667, 0.1151], ["Si", 0.0, 0.1667, 0.1151], ["C", 0.1667, 0.6667, 0.1295], ["C", 0.3333, 0.0, 0.1295], ["C", 0.1667, 0.1667, 0.1295], ["C", 0.3333, 0.5, 0.1295], ["C", 0.5, 0.8333, 0.1295], ["C", 0.5, 0.3333, 0.1295], ["C", 0.6667, 0.6667, 0.1295], ["C", 0.8333, 0.0, 0.1295], ["C", 0.6667, 0.1667, 0.1295], ["C", 0.8333, 0.5, 0.1295], ["C", 0.0, 0.8333, 0.1295], ["C", 0.0, 0.3333, 0.1295], ["Si", 0.1667, 0.6667, 0.1727], ["Si", 0.3333, 0.0, 0.1727], ["Si", 0.1667, 0.1667, 0.1727], ["Si", 0.3333, 0.5, 0.1727], ["Si", 0.5, 0.8333, 0.1727], ["Si", 0.5, 0.3333, 0.1727], ["Si", 0.6667, 0.6667, 0.1727], ["Si", 0.8333, 0.0, 0.1727], ["Si", 0.6667, 0.1667, 0.1727], ["Si", 0.8333, 0.5, 0.1727], ["Si", 0.0, 0.8333, 0.1727], ["Si", 0.0, 0.3333, 0.1727], ["C", 1.0, 0.5, 0.1869], ["C", 0.1667, 0.8333, 0.1869], ["C", 0.0, 0.0, 0.1869], ["C", 0.1667, 0.3333, 0.1869], ["C", 0.3333, 0.6667, 0.1869], ["C", 0.3333, 0.1667, 0.1869], ["C", 0.5, 0.5, 0.1869], ["C", 0.6667, 0.8333, 0.1869], ["C", 0.5, 1.0, 0.1869], ["C", 0.6667, 0.3333, 0.1869], ["C", 0.8333, 0.6667, 0.1869], ["C", 0.8333, 0.1667, 0.1869], ["Si", 1.0, 0.5, 0.2302], ["Si", 0.1667, 0.8333, 0.2302], ["Si", 0.0, 0.0, 0.2302], ["Si", 0.1667, 0.3333, 0.2302], ["Si", 0.3333, 0.6667, 0.2302], ["Si", 0.3333, 0.1667, 0.2302], ["Si", 0.5, 0.5, 0.2302], ["Si", 0.6667, 0.8333, 0.2302], ["Si", 0.5, 1.0, 0.2302], ["Si", 0.6667, 0.3333, 0.2302], ["Si", 0.8333, 0.6667, 0.2302], ["Si", 0.8333, 0.1667, 0.2302], ["C", 0.1667, 0.6667, 0.2447], ["C", 0.3333, 0.0, 0.2447], ["C", 0.1667, 0.1667, 0.2447], ["C", 0.3333, 0.5, 0.2447], ["C", 0.5, 0.8333, 0.2447], ["C", 0.5, 0.3333, 0.2447], ["C", 0.6667, 0.6667, 0.2447], ["C", 0.8333, 0.0, 0.2447], ["C", 0.6667, 0.1667, 0.2447], ["C", 0.8333, 0.5, 0.2447], ["C", 0.0, 0.8333, 0.2447], ["C", 0.0, 0.3333, 0.2447], ["H", 0.1667, 0.6667, 0.2691], ["H", 0.3333, 0.0, 0.2691], ["H", 0.1667, 0.1667, 0.2691], ["H", 0.3333, 0.5, 0.2691], ["H", 0.5, 0.8333, 0.2691], ["H", 0.5, 0.3333, 0.2691], ["H", 0.6667, 0.6667, 0.2691], ["H", 0.8333, 0.0, 0.2691], ["H", 0.6667, 0.1667, 0.2691], ["H", 0.8333, 0.5, 0.2691], ["H", 0.0, 0.8333, 0.2691], ["H", 0.0, 0.3333, 0.2691], ["Hf", 0.5455, 0.6646, 0.7543], ["O", 0.8316, 0.6572, 0.6618], ["O", 0.8337, 0.159, 0.9653], ["Hf", 0.9149, 0.6882, 0.8737], ["O", 0.1259, 0.3032, 0.7842], ["Hf", 0.241, 0.8431, 0.7526], ["O", 0.9971, 0.654, 0.9148], ["O", 0.1663, 0.8273, 0.9624], ["O", 0.5031, 0.0172, 0.8026], ["O", 0.7057, 0.8324, 0.725], ["O", 0.5727, 0.2907, 0.8372], ["O", 0.0457, 0.7279, 0.8372], ["Y", 0.7817, 0.2833, 0.8402], ["O", 0.1128, 0.1714, 0.9091], ["Hf", 0.4465, 0.7922, 0.8083], ["O", 0.0534, 0.3318, 0.7111], ["O", 0.8884, 0.4997, 0.7925], ["O", 0.2702, 0.0521, 0.8335], ["O", 0.421, 0.6665, 0.7173], ["O", 0.8597, 0.8088, 0.9066], ["O", 0.2856, 0.4884, 0.9076], ["Hf", 0.563, 0.9036, 0.6992], ["O", 0.6772, 0.3225, 0.6671], ["O", 0.3589, 0.697, 0.9626], ["O", 0.8449, 0.4687, 0.7207], ["O", 0.1516, 0.3315, 0.9607], ["Hf", 0.5383, 0.8758, 0.9332], ["Hf", 0.6435, 0.0862, 0.7645], ["Hf", 0.0772, 0.5808, 0.8149], ["N", 0.0098, 0.4994, 0.6681], ["Hf", 0.9707, 0.1583, 0.8177], ["O", 0.5261, 0.5062, 0.6654], ["Hf", 0.9359, 0.1677, 0.9282], ["O", 0.0316, 0.8043, 0.7673], ["O", 0.1474, 0.9341, 0.8959], ["Hf", 0.0936, 0.9086, 0.8114], ["N", 0.4032, 0.5984, 0.7879], ["Hf", 0.8586, 0.3053, 0.6955], ["O", 0.8929, 0.7537, 0.7141], ["Hf", 0.6651, 0.6531, 0.9382], ["O", 0.6663, 0.4966, 0.9131], ["O", 0.505, 0.9905, 0.6658], ["Hf", 0.1242, 0.1836, 0.6906], ["O", 0.2638, 0.0408, 0.7729], ["Hf", 0.0406, 0.8658, 0.9344], ["N", 0.6063, 0.2692, 0.7659], ["Hf", 0.4044, 0.6388, 0.8761], ["Hf", 0.3174, 0.3326, 0.9328], ["O", 0.994, 0.9973, 0.9614], ["N", 0.8121, 0.4642, 0.8718], ["O", 0.726, 0.6645, 0.8583], ["O", 0.5129, 0.0006, 0.9622], ["Hf", 0.5954, 0.4424, 0.8686], ["Hf", 0.206, 0.1201, 0.8733], ["O", 0.1929, 0.3645, 0.6631], ["Hf", 0.7529, 0.4855, 0.7597], ["O", 0.7349, 0.6718, 0.772], ["O", 0.9918, 0.5033, 0.9629], ["Hf", 0.2169, 0.5417, 0.6956], ["Hf", 0.2948, 0.4281, 0.816], ["O", 0.3193, 0.1813, 0.9608], ["O", 0.8124, 0.1667, 0.7922], ["O", 0.8438, 0.681, 0.9625], ["O", 0.0003, 0.016, 0.7884], ["O", 0.8517, 0.1762, 0.6626], ["O", 0.8217, 0.088, 0.8518], ["O", 0.9677, 0.9357, 0.847], ["Y", 0.1787, 0.597, 0.9309], ["O", 0.313, 0.1826, 0.6663], ["N", 0.6564, 0.8304, 0.6661], ["O", 0.5856, 0.727, 0.9045], ["N", 0.4856, 0.4963, 0.9593], ["O", 0.7449, 0.0032, 0.9097], ["O", 0.3692, 0.3122, 0.7919], ["O", 0.0349, 0.0597, 0.7294], ["O", 0.4445, 0.9412, 0.7357], ["Y", 0.5015, 0.3253, 0.6967], ["O", 0.5644, 0.8138, 0.8485], ["Hf", 0.1949, 0.1898, 0.7613], ["O", 0.3684, 0.7791, 0.9041], ["O", 0.1593, 0.2358, 0.8425], ["Hf", 0.9974, 0.665, 0.6911], ["O", 0.6927, 0.3452, 0.9613], ["O", 0.5985, 0.5254, 0.7251], ["O", 0.2728, 0.6132, 0.8398], ["Hf", 0.7609, 0.884, 0.8708], ["Hf", 0.6941, 0.689, 0.6897], ["O", 0.1427, 0.8195, 0.6644], ["O", 0.4409, 0.4916, 0.8517], ["O", 0.6058, 0.8678, 0.7753], ["Hf", 0.8895, 0.8643, 0.7506], ["O", 0.7161, 0.1099, 0.719], ["O", 0.3298, 0.6712, 0.6623], ["O", 0.6595, 0.8249, 0.9632], ["N", 0.2413, 0.7534, 0.7913], ["O", 0.934, 0.3404, 0.9128], ["Hf", 0.8303, 0.4459, 0.9264], ["O", 0.0085, 0.0163, 0.6635], ["Hf", 0.4503, 0.1782, 0.8012], ["O", 0.3936, 0.2787, 0.8923], ["O", 0.1582, 0.6794, 0.7197], ["O", 0.0133, 0.3763, 0.8293], ["O", 0.2961, 0.2781, 0.7217]]}, "structure_after_r2scan": {"lattice_angstrom": [[9.228, 5.328, 0.0], [-9.228, 5.328, 0.0], [0.0, 0.0, 43.743]], "sites_fractional": [["Si", 0.0037, 0.4989, 0.6277], ["Si", 0.1641, 0.8312, 0.6273], ["Si", 0.9998, 0.0014, 0.6265], ["Si", 0.1728, 0.3397, 0.6253], ["Si", 0.3351, 0.6698, 0.6254], ["Si", 0.3288, 0.1671, 0.6281], ["Si", 0.5056, 0.5011, 0.627], ["Si", 0.6649, 0.8332, 0.6271], ["Si", 0.5006, 0.9981, 0.6275], ["Si", 0.6698, 0.3289, 0.628], ["Si", 0.834, 0.6649, 0.6239], ["Si", 0.8366, 0.1655, 0.6251], ["C", 0.1667, 0.6667, 0.6121], ["C", 0.3326, 0.0007, 0.6143], ["C", 0.167, 0.1689, 0.6121], ["C", 0.3397, 0.5038, 0.6121], ["C", 0.5004, 0.8345, 0.6116], ["C", 0.5013, 0.3311, 0.6139], ["C", 0.6679, 0.6671, 0.6118], ["C", 0.833, 0.9979, 0.6119], ["C", 0.6674, 0.1645, 0.6124], ["C", 0.8348, 0.4969, 0.6126], ["C", 0.0005, 0.8345, 0.612], ["C", 0.0037, 0.3347, 0.6118], ["Si", 0.1662, 0.6665, 0.5691], ["Si", 0.3331, 0.0001, 0.5699], ["Si", 0.1666, 0.167, 0.569], ["Si", 0.3349, 0.5008, 0.5689], ["Si", 0.5002, 0.8338, 0.5689], ["Si", 0.5002, 0.3326, 0.5697], ["Si", 0.6664, 0.6668, 0.5688], ["Si", 0.833, 0.9992, 0.569], ["Si", 0.6663, 0.1661, 0.5692], ["Si", 0.8336, 0.4987, 0.5692], ["Si", 0.0002, 0.8338, 0.5689], ["Si", 0.0008, 0.334, 0.5689], ["C", 0.1667, 0.5, 0.5547], ["C", 0.3333, 0.8333, 0.5547], ["C", 0.1667, 1.0, 0.5547], ["C", 0.3333, 0.3333, 0.5547], ["C", 0.5, 0.6667, 0.5547], ["C", 0.5, 0.1667, 0.5547], ["C", 0.6667, 0.5, 0.5547], ["C", 0.8333, 0.8333, 0.5547], ["C", 0.6667, 1.0, 0.5547], ["C", 0.8333, 0.3333, 0.5547], ["C", 0.0, 0.6667, 0.5547], ["C", 0.0, 0.1667, 0.5547], ["Si", 0.1667, 0.5, 0.5114], ["Si", 0.3333, 0.8333, 0.5114], ["Si", 0.1667, 1.0, 0.5114], ["Si", 0.3333, 0.3333, 0.5114], ["Si", 0.5, 0.6667, 0.5114], ["Si", 0.5, 0.1667, 0.5114], ["Si", 0.6667, 0.5, 0.5114], ["Si", 0.8333, 0.8333, 0.5114], ["Si", 0.6667, 1.0, 0.5114], ["Si", 0.8333, 0.3333, 0.5114], ["Si", 0.0, 0.6667, 0.5114], ["Si", 0.0, 0.1667, 0.5114], ["C", 0.1667, 0.6667, 0.4969], ["C", 0.3333, 0.0, 0.4969], ["C", 0.1667, 0.1667, 0.4969], ["C", 0.3333, 0.5, 0.4969], ["C", 0.5, 0.8333, 0.4969], ["C", 0.5, 0.3333, 0.4969], ["C", 0.6667, 0.6667, 0.4969], ["C", 0.8333, 0.0, 0.4969], ["C", 0.6667, 0.1667, 0.4969], ["C", 0.8333, 0.5, 0.4969], ["C", 0.0, 0.8333, 0.4969], ["C", 0.0, 0.3333, 0.4969], ["Si", 0.1667, 0.6667, 0.4538], ["Si", 0.3333, 0.0, 0.4538], ["Si", 0.1667, 0.1667, 0.4538], ["Si", 0.3333, 0.5, 0.4538], ["Si", 0.5, 0.8333, 0.4538], ["Si", 0.5, 0.3333, 0.4538], ["Si", 0.6667, 0.6667, 0.4538], ["Si", 0.8333, 0.0, 0.4538], ["Si", 0.6667, 0.1667, 0.4538], ["Si", 0.8333, 0.5, 0.4538], ["Si", 0.0, 0.8333, 0.4538], ["Si", 0.0, 0.3333, 0.4538], ["C", 1.0, 0.5, 0.4395], ["C", 0.1667, 0.8333, 0.4395], ["C", 0.0, 0.0, 0.4395], ["C", 0.1667, 0.3333, 0.4395], ["C", 0.3333, 0.6667, 0.4395], ["C", 0.3333, 0.1667, 0.4395], ["C", 0.5, 0.5, 0.4395], ["C", 0.6667, 0.8333, 0.4395], ["C", 0.5, 1.0, 0.4395], ["C", 0.6667, 0.3333, 0.4395], ["C", 0.8333, 0.6667, 0.4395], ["C", 0.8333, 0.1667, 0.4395], ["Si", 1.0, 0.5, 0.3962], ["Si", 0.1667, 0.8333, 0.3962], ["Si", 0.0, 0.0, 0.3962], ["Si", 0.1667, 0.3333, 0.3962], ["Si", 0.3333, 0.6667, 0.3962], ["Si", 0.3333, 0.1667, 0.3962], ["Si", 0.5, 0.5, 0.3962], ["Si", 0.6667, 0.8333, 0.3962], ["Si", 0.5, 1.0, 0.3962], ["Si", 0.6667, 0.3333, 0.3962], ["Si", 0.8333, 0.6667, 0.3962], ["Si", 0.8333, 0.1667, 0.3962], ["C", 0.1667, 0.6667, 0.3818], ["C", 0.3333, 0.0, 0.3818], ["C", 0.1667, 0.1667, 0.3818], ["C", 0.3333, 0.5, 0.3818], ["C", 0.5, 0.8333, 0.3818], ["C", 0.5, 0.3333, 0.3818], ["C", 0.6667, 0.6667, 0.3818], ["C", 0.8333, 0.0, 0.3818], ["C", 0.6667, 0.1667, 0.3818], ["C", 0.8333, 0.5, 0.3818], ["C", 0.0, 0.8333, 0.3818], ["C", 0.0, 0.3333, 0.3818], ["H", 0.1667, 0.6667, 0.3574], ["H", 0.3333, 0.0, 0.3574], ["H", 0.1667, 0.1667, 0.3574], ["H", 0.3333, 0.5, 0.3574], ["H", 0.5, 0.8333, 0.3574], ["H", 0.5, 0.3333, 0.3574], ["H", 0.6667, 0.6667, 0.3574], ["H", 0.8333, 0.0, 0.3574], ["H", 0.6667, 0.1667, 0.3574], ["H", 0.8333, 0.5, 0.3574], ["H", 0.0, 0.8333, 0.3574], ["H", 0.0, 0.3333, 0.3574], ["Si", 0.9957, 0.4972, 1.0], ["Si", 0.1675, 0.8318, 0.9999], ["Si", 0.9967, 0.0004, 0.0], ["Si", 0.1591, 0.3303, 0.9994], ["Si", 0.3385, 0.6713, 0.0005], ["Si", 0.329, 0.1674, 0.9981], ["Si", 0.4919, 0.4946, 0.9986], ["Si", 0.665, 0.8324, 0.0016], ["Si", 0.5014, 0.0022, 0.9995], ["Si", 0.6674, 0.3337, 0.9987], ["Si", 0.8345, 0.6669, 0.0009], ["Si", 0.8294, 0.1645, 0.0022], ["C", 0.1664, 0.6648, 0.0136], ["C", 0.3328, 0.0011, 0.0128], ["C", 0.1634, 0.1663, 0.014], ["C", 0.3285, 0.4986, 0.0137], ["C", 0.5014, 0.8361, 0.0152], ["C", 0.4983, 0.3314, 0.013], ["C", 0.664, 0.6636, 0.0137], ["C", 0.8313, 0.9979, 0.0152], ["C", 0.6645, 0.1676, 0.0146], ["C", 0.8324, 0.5005, 0.0144], ["C", 0.0008, 0.8345, 0.014], ["C", 0.9968, 0.3327, 0.0147], ["Si", 0.1666, 0.666, 0.0573], ["Si", 0.3335, 0.0007, 0.0568], ["Si", 0.1662, 0.1667, 0.0572], ["Si", 0.3321, 0.4993, 0.0571], ["Si", 0.5003, 0.8341, 0.0579], ["Si", 0.4996, 0.3327, 0.0567], ["Si", 0.6658, 0.6654, 0.0574], ["Si", 0.8331, 0.9994, 0.058], ["Si", 0.6657, 0.1669, 0.0576], ["Si", 0.833, 0.4998, 0.0575], ["Si", 0.0004, 0.8338, 0.0575], ["Si", 0.9999, 0.3336, 0.0577], ["C", 0.1667, 0.5, 0.0718], ["C", 0.3333, 0.8333, 0.0718], ["C", 0.1667, 1.0, 0.0718], ["C", 0.3333, 0.3333, 0.0718], ["C", 0.5, 0.6667, 0.0718], ["C", 0.5, 0.1667, 0.0718], ["C", 0.6667, 0.5, 0.0718], ["C", 0.8333, 0.8333, 0.0718], ["C", 0.6667, 1.0, 0.0718], ["C", 0.8333, 0.3333, 0.0718], ["C", 0.0, 0.6667, 0.0718], ["C", 0.0, 0.1667, 0.0718], ["Si", 0.1667, 0.5, 0.1151], ["Si", 0.3333, 0.8333, 0.1151], ["Si", 0.1667, 1.0, 0.1151], ["Si", 0.3333, 0.3333, 0.1151], ["Si", 0.5, 0.6667, 0.1151], ["Si", 0.5, 0.1667, 0.1151], ["Si", 0.6667, 0.5, 0.1151], ["Si", 0.8333, 0.8333, 0.1151], ["Si", 0.6667, 1.0, 0.1151], ["Si", 0.8333, 0.3333, 0.1151], ["Si", 0.0, 0.6667, 0.1151], ["Si", 0.0, 0.1667, 0.1151], ["C", 0.1667, 0.6667, 0.1295], ["C", 0.3333, 0.0, 0.1295], ["C", 0.1667, 0.1667, 0.1295], ["C", 0.3333, 0.5, 0.1295], ["C", 0.5, 0.8333, 0.1295], ["C", 0.5, 0.3333, 0.1295], ["C", 0.6667, 0.6667, 0.1295], ["C", 0.8333, 0.0, 0.1295], ["C", 0.6667, 0.1667, 0.1295], ["C", 0.8333, 0.5, 0.1295], ["C", 0.0, 0.8333, 0.1295], ["C", 0.0, 0.3333, 0.1295], ["Si", 0.1667, 0.6667, 0.1727], ["Si", 0.3333, 0.0, 0.1727], ["Si", 0.1667, 0.1667, 0.1727], ["Si", 0.3333, 0.5, 0.1727], ["Si", 0.5, 0.8333, 0.1727], ["Si", 0.5, 0.3333, 0.1727], ["Si", 0.6667, 0.6667, 0.1727], ["Si", 0.8333, 0.0, 0.1727], ["Si", 0.6667, 0.1667, 0.1727], ["Si", 0.8333, 0.5, 0.1727], ["Si", 0.0, 0.8333, 0.1727], ["Si", 0.0, 0.3333, 0.1727], ["C", 1.0, 0.5, 0.1869], ["C", 0.1667, 0.8333, 0.1869], ["C", 0.0, 0.0, 0.1869], ["C", 0.1667, 0.3333, 0.1869], ["C", 0.3333, 0.6667, 0.1869], ["C", 0.3333, 0.1667, 0.1869], ["C", 0.5, 0.5, 0.1869], ["C", 0.6667, 0.8333, 0.1869], ["C", 0.5, 1.0, 0.1869], ["C", 0.6667, 0.3333, 0.1869], ["C", 0.8333, 0.6667, 0.1869], ["C", 0.8333, 0.1667, 0.1869], ["Si", 1.0, 0.5, 0.2302], ["Si", 0.1667, 0.8333, 0.2302], ["Si", 0.0, 0.0, 0.2302], ["Si", 0.1667, 0.3333, 0.2302], ["Si", 0.3333, 0.6667, 0.2302], ["Si", 0.3333, 0.1667, 0.2302], ["Si", 0.5, 0.5, 0.2302], ["Si", 0.6667, 0.8333, 0.2302], ["Si", 0.5, 1.0, 0.2302], ["Si", 0.6667, 0.3333, 0.2302], ["Si", 0.8333, 0.6667, 0.2302], ["Si", 0.8333, 0.1667, 0.2302], ["C", 0.1667, 0.6667, 0.2447], ["C", 0.3333, 0.0, 0.2447], ["C", 0.1667, 0.1667, 0.2447], ["C", 0.3333, 0.5, 0.2447], ["C", 0.5, 0.8333, 0.2447], ["C", 0.5, 0.3333, 0.2447], ["C", 0.6667, 0.6667, 0.2447], ["C", 0.8333, 0.0, 0.2447], ["C", 0.6667, 0.1667, 0.2447], ["C", 0.8333, 0.5, 0.2447], ["C", 0.0, 0.8333, 0.2447], ["C", 0.0, 0.3333, 0.2447], ["H", 0.1667, 0.6667, 0.2691], ["H", 0.3333, 0.0, 0.2691], ["H", 0.1667, 0.1667, 0.2691], ["H", 0.3333, 0.5, 0.2691], ["H", 0.5, 0.8333, 0.2691], ["H", 0.5, 0.3333, 0.2691], ["H", 0.6667, 0.6667, 0.2691], ["H", 0.8333, 0.0, 0.2691], ["H", 0.6667, 0.1667, 0.2691], ["H", 0.8333, 0.5, 0.2691], ["H", 0.0, 0.8333, 0.2691], ["H", 0.0, 0.3333, 0.2691], ["Hf", 0.5425, 0.6562, 0.7543], ["O", 0.8315, 0.6576, 0.6619], ["O", 0.8271, 0.1545, 0.9655], ["Hf", 0.9232, 0.6986, 0.8739], ["O", 0.1363, 0.3062, 0.7851], ["Hf", 0.2361, 0.8323, 0.7531], ["O", 0.9953, 0.6559, 0.9158], ["O", 0.1625, 0.8223, 0.9622], ["O", 0.5061, 0.008, 0.8027], ["O", 0.7035, 0.8273, 0.7251], ["O", 0.5809, 0.2721, 0.8429], ["O", 0.0396, 0.7085, 0.8364], ["Y", 0.7856, 0.2621, 0.8604], ["O", 0.1005, 0.159, 0.9094], ["Hf", 0.4443, 0.782, 0.8081], ["O", 0.0498, 0.3246, 0.7108], ["O", 0.9129, 0.5137, 0.7839], ["O", 0.2705, 0.0454, 0.8352], ["O", 0.4143, 0.653, 0.7175], ["O", 0.8521, 0.805, 0.9079], ["O", 0.2693, 0.4856, 0.9093], ["Hf", 0.5548, 0.8959, 0.6975], ["O", 0.6743, 0.318, 0.666], ["O", 0.3604, 0.6977, 0.963], ["O", 0.8327, 0.4586, 0.7183], ["O", 0.1431, 0.3193, 0.9613], ["Hf", 0.5358, 0.8716, 0.9333], ["Hf", 0.6351, 0.0746, 0.7622], ["Hf", 0.0677, 0.5643, 0.8133], ["N", 0.008, 0.4954, 0.6678], ["Hf", 0.9599, 0.1635, 0.8136], ["O", 0.527, 0.5045, 0.6651], ["Hf", 0.9252, 0.1539, 0.929], ["O", 0.0354, 0.8073, 0.7674], ["O", 0.1383, 0.9238, 0.8961], ["Hf", 0.0972, 0.8991, 0.812], ["N", 0.4082, 0.5886, 0.7895], ["Hf", 0.8548, 0.2981, 0.6949], ["O", 0.8913, 0.748, 0.7154], ["Hf", 0.6576, 0.6466, 0.9389], ["O", 0.6516, 0.4841, 0.915], ["O", 0.5013, 0.9879, 0.665], ["Hf", 0.125, 0.1795, 0.6917], ["O", 0.273, 0.0353, 0.7743], ["Hf", 0.0351, 0.8654, 0.935], ["N", 0.6117, 0.2635, 0.768], ["Hf", 0.3899, 0.6266, 0.8765], ["Hf", 0.309, 0.3278, 0.9334], ["O", 0.9868, 0.9952, 0.9619], ["N", 0.8126, 0.4701, 0.8759], ["O", 0.7239, 0.657, 0.859], ["O", 0.5117, 0.9978, 0.962], ["Hf", 0.5962, 0.4365, 0.8703], ["Hf", 0.1963, 0.1137, 0.8729], ["O", 0.1916, 0.3595, 0.6634], ["Hf", 0.7499, 0.4798, 0.7578], ["O", 0.7339, 0.6669, 0.7721], ["O", 0.9899, 0.4936, 0.9622], ["Hf", 0.213, 0.5358, 0.6953], ["Hf", 0.304, 0.4176, 0.8171], ["O", 0.3135, 0.1762, 0.9609], ["O", 0.8228, 0.1311, 0.7805], ["O", 0.8402, 0.6755, 0.9625], ["O", 0.0103, 0.0145, 0.7906], ["O", 0.8475, 0.1716, 0.662], ["O", 0.8197, 0.0625, 0.8492], ["O", 0.9662, 0.9045, 0.8492], ["Y", 0.1819, 0.6193, 0.9321], ["O", 0.3133, 0.1799, 0.666], ["N", 0.6547, 0.8257, 0.6661], ["O", 0.5739, 0.7141, 0.9054], ["N", 0.4766, 0.4913, 0.9596], ["O", 0.7359, 0.9953, 0.9088], ["O", 0.3753, 0.3003, 0.7945], ["O", 0.0386, 0.056, 0.7308], ["O", 0.4382, 0.9301, 0.7352], ["Y", 0.5018, 0.3218, 0.6954], ["O", 0.5526, 0.7991, 0.8493], ["Hf", 0.2012, 0.1806, 0.763], ["O", 0.3679, 0.781, 0.9036], ["O", 0.1474, 0.2267, 0.8427], ["Hf", 0.9948, 0.661, 0.6908], ["O", 0.6878, 0.3419, 0.9617], ["O", 0.5974, 0.5193, 0.7248], ["O", 0.2538, 0.5812, 0.84], ["Hf", 0.7511, 0.8663, 0.8702], ["Hf", 0.6943, 0.6864, 0.69], ["O", 0.1408, 0.8148, 0.6644], ["O", 0.4407, 0.4855, 0.8543], ["O", 0.5928, 0.853, 0.7745], ["Hf", 0.8883, 0.8624, 0.7514], ["O", 0.7034, 0.1026, 0.7165], ["O", 0.3299, 0.6708, 0.6628], ["O", 0.6582, 0.8221, 0.9633], ["N", 0.24, 0.7437, 0.7919], ["O", 0.8878, 0.3043, 0.9097], ["Hf", 0.8255, 0.4474, 0.9271], ["O", 0.0091, 0.0166, 0.6638], ["Hf", 0.4636, 0.1719, 0.8046], ["O", 0.3816, 0.2704, 0.8929], ["O", 0.1525, 0.6712, 0.7196], ["O", 0.9642, 0.3508, 0.8291], ["O", 0.2985, 0.2668, 0.7228]]}, "definitions": "The barrier for holes is the channel's valence edge less the insulator's, and that for electrons is the insulator's conduction edge less the channel's. By our own rule, the glass's valence edge passes over one filled level for every 20 anions, which in oxides usually puts it 0.2 to 0.7 eV under the highest, and with nitrogen can put it further. Its conduction edge passes over up to as many empty levels that are spread over fewer than ten atoms.", "run_times": ["r²SCAN and HSE06 on the channel's crystal (8 atoms): 8 s on 16 vCPUs (Intel Xeon).", "melt, quench and vibrations of the glass with PET-MAD, 6 runs (100 atoms): 1,628 to 2,664 s each on 4 vCPUs (AMD EPYC).", "r²SCAN relaxation of the glass in the DFT code, 6 runs (100 atoms): 300 to 1,150 s each on 16 vCPUs (Intel Xeon).", "levels of the glass in the DFT code, once with HSE06 and twice with dielectric-dependent PBE0, 6 runs (100 atoms): 595 to 1,118 s each on 16 vCPUs (Intel Xeon).", "melt and quench of the insulator on the channel with PET-MAD, 10 runs (271 atoms): 1,139 to 1,731 s each on 16 vCPUs (AMD EPYC).", "r²SCAN relaxation of the stack in the DFT code, 10 runs (367 atoms): 329 to 711 s each on 16 vCPUs (Intel Xeon)."]}